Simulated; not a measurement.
{"formula": "Sr2SeCl2", "space_group": "R-3m", "property": "spin–orbit splittings at the band edges", "method": {"name": "r²SCAN with spin–orbit coupling", "program": "dft", "known_error": "In our tests on 11 semiconductors with no atom heavier than tellurium, r²SCAN's split-off energies were typically 5% under the measured ones (in Carrier and Wei, arXiv:cond-mat/0403409), while its gaps are usually too narrow, and its spin splittings have had only one test against measurement (Sakano et al., arXiv:1205.3005)."}, "notes": ["The bands, and so the gap, were made self-consistent with spin–orbit coupling, with no atom moved.", "The crystal has an inversion, which with time reversal keeps every level twofold, so no band's spins are split.", "Coordinates of k are in the reciprocal axes of the conventional cell.", "The remaining notes are on the crystal's structure and ground state.", "The gap in r²SCAN+rVV10 is typically 20 to 30% too narrow, by our tests."], "caution": "Some of these results are doubtful; see the notes after them.", "structure": {"cell": {"a": 4.411, "c": 27.538}, "sites": [["Sr", "6c", 0, 0, 0.3991], ["Se", "3a", 0, 0, 0], ["Cl", "6c", 0, 0, 0.2175]], "relaxed_in": "r²SCAN+rVV10", "starting_structure": "a calculated one from the Alexandria database"}, "values": {"r²SCAN_gap_without_the_coupling_eV": 3.91, "r²SCAN_gap_with_the_coupling_eV": 3.8, "valence_top_at": "Γ", "conduction_bottom_at": "zone-boundary point k = (0, 0.5, 1)", "valence_spin_splitting_meV": 0, "valence_spin_splitting_coefficient_α_eV_Å": 0, "conduction_spin_splitting_meV": 0, "conduction_spin_splitting_coefficient_α_eV_Å": 0}, "ground_state": {"method": "r²SCAN+rVV10", "program": "dft", "energy_above_hull_meV_per_atom": 67, "magnetic_order": "none"}, "notes_on_the_results": {"notes": ["Without the coupling, the valence edge at Γ has three levels within 412 meV. With it, the second pair of levels there lies 174 meV lower than the first, and the third 582 meV lower. The closest fit to one threefold level has a split-off energy of 317 meV. That doesn't count as a value, since levels so far apart may be unrelated, and fit by chance.", "Without the coupling, the conduction edge isn't a threefold level that lies clear of the other bands, so it gets no split-off energy.", "The remaining notes are on the crystal's structure and ground state.", "Another structure of this formula, one from Alexandria in space group P-3m1, lies 32 meV per atom below the crystal."]}, "run_times": {"this_property": ["r²SCAN single point, 2 runs (5 atoms): 3 s (50 k-points) and 11 s (338 k-points) on 4 vCPUs.", "r²SCAN single point with band energies, 2 runs (5 atoms, 50 k-points): 5 s (bands at 13 k-points) and 8 s (bands at 49 k-points) on 4 vCPUs (Intel Xeon).", "r²SCAN+SOC single point with band energies (5 atoms, 50 k-points, with a search for the band edges over many further k-points): 7 s on 16 vCPUs (Intel Xeon).", "Together these used 3.7 vCPU-minutes."]}}